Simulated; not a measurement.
{"property": "capture of carriers at a defect's level", "host": "α-Al₂O₃", "formula": "Al2O3", "space_group": "R-3c", "defect": "Y on a site of Al", "symbol": "Y_Al", "level": "(+1/0)", "series": ["Capture at the levels of Y_Al in α-Al₂O₃", "Capture at the (+1/0) level of Y_Al in α-Al₂O₃, alone and with a neighbouring defect", "Capture at the (+1/0) level of defects on a site of Al in α-Al₂O₃", "Capture at the (+1/0) level of Y on a cation's site, in several hosts"], "method": "Every value is calculated by DFT, and not measured, in our plane-wave PAW DFT code. Each is under its method's name: the screened hybrid HSE06; DD-r²SCAN, which is r²SCAN with a share of 1/ε∞ = 0.322 of unscreened exact exchange; the middle-range hybrid HISS; or plain r²SCAN, whose gap is too narrow. The cell has 190 sites, on r²SCAN's lattice, with one mean-value k-point and smooth cutoffs centred on 510 eV (HSE06 and HISS) and 540 eV (DD-r²SCAN and r²SCAN). Each charge's start came from a search of many sites, shapes and spins in r²SCAN and HSE06, on an earlier build. HSE06 relaxed those starts. To find two states that a downhill path joins, one charge's structure is then given the other charge and relaxed. Each method relaxed both states at those spins, and followed each along the line through the minima, with closed shells kept unpolarised. Lower electronic states were searched for at both minima's structures, and not at the other points. The points take a looser SCF tolerance than the default, which moved a test's energy by under 0.2 meV. Where the carrier leaves its orbital on the defect, the difference of the two curves is extended as a straight line. Levels have Kumagai and Oba's correction (Phys. Rev. B 89, 195205), and count from that method's own band edges. The ions beyond the cell are added, as a second vibration that a point charge displaces, to the relaxation energies, Huang–Rhys factors, light, barriers and cross-sections. Cross-sections follow Alkauskas, Yan and Van de Walle (Phys. Rev. B 90, 075202), on each method's anharmonic curves. All take HSE06's electron–phonon coupling with the bands within 26 meV of the edge, uncorrected for the cell's charge, and a point charge's Sommerfeld factor at HSE06's harmonic mean mass. That analysis is by our own code. There is no spin–orbit coupling, dispersion term, vibrational entropy or narrowing of the gap by vibrations.", "lab_check": {"result": "This kind missed most of the marks that were set before it was compared with measurements. Only its levels passed. The figures are HSE06's, mostly for Si, Ge and GaN, and no gate oxide or silicon nitride was checked.", "levels": "Passed in HSE06 and DD-r²SCAN, and missed in the other two. 55 of 57 were found, and missed by 0.13 eV on average (10% of the gap), and by up to 0.67. DD-r²SCAN's missed by 0.13, HISS's by 0.18 and r²SCAN's by 0.28. Differences within a host missed by 0.14 eV, which is 90% of their mean size, though those over 0.2 eV had the right sign in 93% of pairs. The only three in oxides (Ga₂O₃ and ZnO) were all about 0.4 eV too shallow (34 to 71% of their depth). HSE06's gaps of GaN and AlN are 8% too narrow, and the other hybrids' 5 to 16% too wide. Oxides' gaps may be further off.", "relaxation_energies": "Missed. 20 were too large by 0.17 eV on average (53% of the measured mean), as an offset and not a factor, and the other hybrids' were larger still. In GaN about 0.07 eV of that comes from how the measured ones are defined. Changes within a host were good to 28%, and those over 0.1 eV had the right sign in 96% of pairs. Ten phonon energies were 37% too low, largely as they leave out the ions beyond the cell.", "light": "Missed. All 16 energies were too low, by 0.45 eV on average (17%; DD-r²SCAN's missed by 12% and HISS's by 11%) and by up to 1.3 in ZnO, though changes over 0.2 eV within a host all had the right sign. Ten widths in GaN were within 11% on average, but their order was unreliable.", "cross_sections": "Missed badly. 30 of 44 got a value. The 16 that release under three times their relaxation energy were off by a median factor of 10, and by up to 10⁵. The other 14 were off by a median factor of about 6,000, and by up to 10¹⁰ or more, nearly all too low, as were all 7 at attractive centres.", "barriers": "Missed. The cross-sections' own had a value for only 11, which missed by 0.02 eV on average, or as much as their size. Of the 16 classical barriers on the curves, 8 were under 0.1 eV, and the rest were 0.12 to 2.3 eV. So a high barrier or a small cross-section here doesn't show that the real capture is slow."}, "known_error": "A random sample, of 69 levels of 25 defects, was repeated in HSE06 in a cell about twice as large, at one k-point. In gaps over 2 eV the levels moved by 0.3% of the gap on average, the relaxation energies by 1.5% of their mean and the barriers by 5% of theirs. In narrower gaps those were 1.3%, 7% and 27%, the last mostly in a few cases. Cross-sections typically moved under twofold, but at worst by over 10⁵ (in Ge). By the later, fuller set of those repeats, about one in nine distances between the minima, and one in seven Huang–Rhys factors, moved by 10% or more. Searching 26 crossings in all coordinates changed their barriers by about 20% of their mean, and lowered 5 by over 0.1 eV. In a small cell, VASP's HSE06 repeated 172 sums of the two relaxation energies to 0.3% of their mean in the wider gaps, and to 0.5% in the narrower. In one more it ended in another electronic state, and was 55% higher. A barrier that rests on an extended curve is rough. Searching 61 defects again, with three times the random moves, found a lower state at 7 of their 183 stable charges (4%).", "definitions": "Q is the mass-weighted distance along the straight line from the higher charge's minimum (x = 0) to the lower's (x = 1). A charge's relaxation energy is its energy at the other's structure above its own minimum. Its phonon energy is from the cell's curvature along Q about that minimum, and its Huang–Rhys factor counts the phonons in its relaxation. A barrier on the curves is the least classical energy at which the two states meet, with the carrier at its band's edge. Tunnelling or a crossing off the line can make a real activation energy far lower, and a repulsive centre's field adds to it. Marcus's is (released − λ)²/4λ, for the mean relaxation energy λ, where the two are within twofold. A capture is inverted if it releases more than the final charge's relaxation energy. Light's energies are vertical ones, between the level and that band's edge. They're given where they lie in the gap and both charges keep the carrier on the defect, and don't show that it glows. A width is at half height, for a Gaussian. It takes one vibration along the line for all those in the cell, and so is narrower than they would give wherever soft and stiff ones both take part. A cross-section is for direct capture by many phonons alone, into one final structure, and is the coefficient over √(3kT/m), with the density-of-states mass. It leaves out capture through excited or hydrogen-like states, other vibrations, Auger capture and light, so a real one can be far larger. The carrier is taken to be in its band, though many oxides trap holes by themselves. A host's atom between the sites, with an empty site beside it, has sometimes just swung aside by about 1 Å, with its bonds whole. A small v is a vacancy.", "notes_with_values_in_HSE06_unless_they_name_another_method": ["Some of these results are doubtful; see the notes after them."], "band_gap_eV": {"HSE06": 8.11, "DD-r²SCAN": 10.15, "HISS": 9.45, "r²SCAN": 7.15}, "level_above_valence_band_eV": {"HSE06": 0.42, "DD-r²SCAN": 1.43, "HISS": 0.88, "r²SCAN": -0.07}, "distance_between_the_minima_u½Å": {"HSE06": 2.0, "DD-r²SCAN": 2.2, "HISS": 2.19, "r²SCAN": 0.52}, "longest_move_of_an_atom_Å": {"HSE06": 0.18, "DD-r²SCAN": 0.22, "HISS": 0.22, "r²SCAN": 0.04}, "part_of_each_relaxation_energy_from_ions_beyond_the_cell_eV": 0.39, "states": [{"charge": 1, "net_spin_μB": 1, "structure_in_HSE06": "One Y lies 0.33 Å from a 6-fold site of Al, with 8 O at 2.06 to 3.07 Å.", "relaxation_is_a_rough_one_from_an_extended_curve_in": "HSE06, HISS and r²SCAN", "relaxation_energy_eV": {"HSE06": 1.28, "DD-r²SCAN": 1.45, "HISS": 1.57, "r²SCAN": 0.45}, "phonon_energy_meV": {"HSE06": 45, "DD-r²SCAN": 49, "HISS": 49, "r²SCAN": 37}, "Huang_Rhys_factor": {"HSE06": 23.0, "DD-r²SCAN": 25.0, "HISS": 27.0, "r²SCAN": 5.2}}, {"charge": 0, "net_spin_μB": 0, "structure_in_HSE06": "One Y lies 0.31 Å from a 6-fold site of Al, with 6 O at 2.06 to 2.28 Å.", "relaxation_energy_eV": {"HSE06": 1.65, "DD-r²SCAN": 1.91, "HISS": 1.91, "r²SCAN": 0.51}, "phonon_energy_meV": {"HSE06": 55, "DD-r²SCAN": 55, "HISS": 55, "r²SCAN": 59}, "Huang_Rhys_factor": {"HSE06": 27.0, "DD-r²SCAN": 31.0, "HISS": 31.0, "r²SCAN": 5.6}}], "electron_capture": {"reaction": "Y_Al(+1) + e⁻ → Y_Al(0)", "centre": "attractive", "energy_released_eV": {"HSE06": 7.69, "DD-r²SCAN": 8.72, "HISS": 8.57, "r²SCAN": 7.22}, "barrier_rests_on_an_extended_curve_in": "r²SCAN", "barrier_on_the_curves_eV": {"HSE06": "over 2.5", "DD-r²SCAN": "over 2.5", "HISS": "over 2.5", "r²SCAN": "over 2.5"}, "Marcus's_barrier_eV": {"HSE06": "over 2.5", "DD-r²SCAN": "over 2.5", "HISS": "over 2.5", "r²SCAN": "over 2.5"}, "emitted_light_eV": {"HSE06": 6.05, "DD-r²SCAN": 6.81, "HISS": 6.66, "r²SCAN": 6.72}, "its_width_at_0_K_eV": {"HSE06": 0.78, "DD-r²SCAN": 0.8, "HISS": 0.8, "r²SCAN": 0.54}, "doubts_on_the_cross_section": "In HSE06 the capture releases over three times its relaxation energy, where one vibration gives far too little, and other routes usually take over. An attractive centre often captures much faster through its hydrogen-like states.", "direct_multiphonon_cross_section_at_300_K_cm²": {"HSE06": "under 1e-24", "DD-r²SCAN": "under 1e-24", "HISS": "under 1e-24", "r²SCAN": "under 1e-24"}, "in_HSE06": {"coupling_eV_per_u½Å": 0.029, "coupling_taken_at": "Y_Al(+1)", "Sommerfeld_factor_at_300_K": 10.0}}, "hole_capture": {"reaction": "Y_Al(0) + h⁺ → Y_Al(+1)", "centre": "neutral", "energy_released_eV": {"HSE06": 0.42, "DD-r²SCAN": 1.43, "HISS": 0.88, "r²SCAN": -0.07}, "barrier_rests_on_an_extended_curve_in": "HSE06, DD-r²SCAN, HISS and r²SCAN", "barrier_on_the_curves_eV": {"DD-r²SCAN": 0.01}, "Marcus's_barrier_eV": {"HSE06": 0.19, "DD-r²SCAN": 0.01, "HISS": 0.11, "r²SCAN": 0.16}, "absorbed_light_that_frees_the_carrier_eV": {"HSE06": 2.07, "DD-r²SCAN": 3.34, "HISS": 2.78, "r²SCAN": 0.43}, "direct_multiphonon_cross_section_at_300_K_cm²": {"HSE06": 2.7e-18, "DD-r²SCAN": 4.6e-16, "HISS": 3e-17, "r²SCAN": 1.8e-19}, "its_range_among_the_hybrids_in_decades": 2.2, "in_HSE06": {"coupling_eV_per_u½Å": 0.007, "coupling_taken_at": "Y_Al(+1)", "Sommerfeld_factor_at_300_K": 1.0, "coefficient_at_300_K_cm³_per_s": 2.2e-11, "cross_section_cm²": {"150 K": 1.3e-18, "450 K": 5.8e-18}, "its_activation_energy_near_300_K_eV": 0.05}}, "agreement_between_methods": {"the_level_lies": {"in the gap's lower half": "HSE06, DD-r²SCAN and HISS", "outside the gap": "r²SCAN"}, "the_lower_barrier_on_the_curves_is": {"the hole's": "HSE06, DD-r²SCAN, HISS and r²SCAN"}, "the_electron's_capture_is": {"inverted": "HSE06, DD-r²SCAN, HISS and r²SCAN"}, "the_hole's_capture_is": {"not inverted": "HSE06, DD-r²SCAN, HISS and r²SCAN"}, "range_of_λ_among_the_hybrids_as_percent_of_its_mean": 17}, "atoms_in_HSE06": {"orbital_that_takes_the_carrier": "By Löwdin's projections at x = 0.5 and one k-point, which can make like atoms differ, it has 44% on O10 (mostly p), 21% on O3 (mostly p) and 8% on O11 (mostly p), and 10% on the half of the atoms that is furthest from the defect.", "bonds_and_near_distances_that_change_most_Å_from_+1_to_0": ["O10–Al1 2.342 → 1.997", "O10–Al3 1.941 → 1.815", "Al1–O8 1.789 → 1.894", "O3–O10 2.25 → 2.35", "Al2–O12 1.871 → 1.974", "O7–Y1 3.018 → 3.102", "O9–Y1 3.220 → 3.141"], "columns": "atom | place at x = 0, in Å from the defect's middle | move to x = 1, in Å | moments at x = 0 and 1, in μB | Bader charges likewise", "nearest_atoms": ["Y1 | 0.00 0.00 0.00 | -0.04 -0.07 0.02 | 0.01 0.00 | 2.22 2.21", "O1 | -1.99 0.04 -0.54 | -0.02 0.01 -0.01 | 0.00 0.00 | -1.65 -1.65", "O2 | 0.84 -1.81 -0.55 | 0.02 -0.03 0.00 | 0.00 0.00 | -1.65 -1.65", "O3 | 1.20 1.67 -0.57 | -0.15 -0.08 0.02 | 0.18 0.00 | -1.53 -1.65", "O4 | -0.82 1.24 1.70 | -0.02 -0.01 0.01 | 0.00 0.00 | -1.67 -1.68", "O5 | 1.49 -0.02 1.71 | 0.00 0.00 0.00 | 0.00 0.00 | -1.67 -1.68", "O6 | -0.76 -1.38 1.69 | 0.00 -0.03 0.03 | 0.01 0.00 | -1.67 -1.68", "O7 | -0.72 1.38 -2.58 | -0.03 0.02 -0.04 | 0.01 0.00 | -1.72 -1.72", "O8 | 1.56 -0.21 -2.64 | 0.03 0.04 0.02 | 0.00 0.00 | -1.73 -1.72", "O9 | -1.49 -2.81 -0.51 | 0.00 0.01 0.01 | 0.00 0.00 | -1.72 -1.72", "Al1 | 2.35 1.25 -1.98 | 0.03 0.12 0.13 | 0.01 0.00 | 2.58 2.59", "O10 | 3.19 2.69 -0.33 | -0.03 -0.07 -0.16 | 0.60 0.00 | -1.17 -1.72", "Al2 | 2.30 4.17 0.40 | 0.06 -0.10 -0.07 | 0.01 0.00 | 2.59 2.59", "Al3 | 4.81 2.69 -1.41 | -0.04 0.00 0.06 | 0.01 0.00 | 2.59 2.59", "O11 | 3.80 4.06 1.65 | 0.00 0.01 0.01 | 0.08 0.00 | -1.66 -1.72", "O12 | 1.59 5.34 1.67 | 0.02 -0.01 -0.02 | 0.00 0.00 | -1.73 -1.72"]}, "curves_in_HSE06": {"columns": "x | Q in u½Å | the cell's energy in eV above its own minimum, of Y_Al(+1) | of Y_Al(0). Brackets mark a point that the curve leaves out, as one charge's electrons are changing their state there or before it, and a dash one that wasn't obtained.", "points": ["-1.55 | -3.11 | 2.604 | 7.375", "-1.15 | -2.30 | 1.405 | 5.324", "-0.76 | -1.53 | 0.609 | 3.667", "-0.40 | -0.80 | 0.160 | 2.360", "0.00 | 0.00 | 0.000 | 1.251", "0.25 | 0.50 | 0.057 | 0.723", "0.50 | 1.00 | 0.209 | 0.331", "0.75 | 1.50 | (0.392) | 0.086", "1.00 | 2.00 | (0.475) | 0.000", "1.32 | 2.65 | (0.618) | 0.157", "1.62 | 3.25 | (1.065) | 0.626", "1.91 | 3.82 | (1.850) | 1.433", "2.18 | 4.38 | (3.038) | 2.645"]}, "host_crystal": {"primitive_cell_Å": ["-4.7596 0.0000 0.0000", "2.3798 -4.1219 0.0000", "-2.3798 1.3740 4.3321"], "supercell_matrix": [[-2, -3, -1], [0, 2, -1], [3, 0, -1]], "nearest_image_Å": 12.7, "means_over_directions_in_r²SCAN": {"optical_permittivity": 3.1, "static_permittivity": 10.1, "mean_longitudinal_optical_phonon_meV": 108}, "masses_of_one_band_and_valley_in_HSE06": {"electron": {"density_of_states": 0.38, "harmonic_mean": 0.38}, "hole": {"density_of_states": 2.1, "harmonic_mean": 0.9}}}, "notes_on_the_results": {"notes_with_values_in_HSE06_unless_they_name_another_method": ["In DD-r²SCAN the carrier changes its orbital on the defect between the minima. The curves keep to one orbital, so barriers beyond that change are less sure.", "In r²SCAN the level lies outside the gap, so one of the two charges would give up its carrier to a band.", "In r²SCAN the carrier's orbital reaches across much of the cell, so its values may depend on the cell's size."]}, "run_times": ["HSE06 relaxation and search for lower electronic states in our DFT code, 3 runs (190 atoms): 15 to 21 s each on one H200.", "HSE06 in our DFT code: both charges' relaxations, the points of both curves, and the searches for lower electronic states (190 atoms): 143 s on one H200.", "HSE06 relaxation of the perfect supercell, and band edges in the primitive cell, in our DFT code (190 atoms): 22 s on one H200.", "HSE06 electron–phonon couplings with the band edges in our DFT code (190 atoms): 68 s on one H200.", "DD-r²SCAN in our DFT code: both charges' relaxations, the points of both curves, and the searches for lower electronic states (190 atoms): 202 s on one H200.", "DD-r²SCAN relaxation of the perfect supercell, and band edges in the primitive cell, in our DFT code (190 atoms): 14 s on one H200.", "HISS in our DFT code: both charges' relaxations, the points of both curves, and the searches for lower electronic states (190 atoms): 210 s on one H200.", "HISS relaxation of the perfect supercell, and band edges in the primitive cell, in our DFT code (190 atoms): 28 s on one H200.", "r²SCAN in our DFT code: both charges' relaxations, the points of both curves, and the searches for lower electronic states (190 atoms): 609 s on 32 vCPUs (Intel Xeon).", "r²SCAN relaxation of the perfect supercell, and band edges in the primitive cell, in our DFT code (190 atoms): 12 s on 32 vCPUs (AMD EPYC)."]}